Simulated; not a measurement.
{"formula": "RbNa2Np2O7", "space_group": "I4/mmm", "property": "band gap", "method": {"name": "HSE06, without phonons or spin–orbit coupling", "program": "dft", "known_error": "We have no test on such magnets, and in our tests on four magnetic dioxides of actinides HSE06 missed the measured gap by 0.3 eV on average."}, "notes": ["The least direct gap is taken within one spin.", "Whether the gap is direct is judged in the zone of the magnetic cell, which is twice as large as the crystal's primitive cell and folds its bands.", "HSE06 with spin–orbit coupling isn't set up here for magnets.", "Spin–orbit coupling, which is left out, splits a partly filled f shell, and may change this gap markedly.", "The remaining notes are on the crystal's structure and ground state.", "A partly filled 5f shell has several states in r²SCAN, and a calculation can end in one that is up to 0.1 eV per atom above the lowest, with another gap and another ranking of the magnetic orders.", "The ground state's moments on neptunium are the spins alone, without the orbital moments that spin–orbit coupling brings. The real moments on neptunium, and their order, may be quite different, or they may vanish.", "r²SCAN puts the filled 5f levels of neptunium too high and the empty ones too low, so the real gap may be much wider than r²SCAN's, as it was by 1.5 to 2 eV in our tests of three dioxides.", "The ground state's two gaps alone don't show whether spin–orbit coupling has inverted the bands.", "r²SCAN can choose the wrong magnetic order, or give one to a crystal that really has none."], "caution": "Some of these results are doubtful; see the notes after them.", "values": {"band_gap_eV": 3.01, "gap_type": "between opposite spins", "least_direct_gap_eV": 3.18, "band_gap_with_spin_orbit_eV": null}, "structure": {"cell": {"a": 4.316, "c": 19.406}, "sites": [["Rb", "2a", 0, 0, 0], ["Na", "4d", 0, 0.5, 0.25], ["Np", "4e", 0, 0, 0.3897], ["O", "2b", 0, 0, 0.5], ["O", "4e", 0, 0, 0.2889], ["O", "8g", 0, 0.5, 0.1104]], "relaxed_in": "r²SCAN", "starting_structure": "a calculated one from the Alexandria database"}, "ground_state": {"method": "r²SCAN", "program": "dft", "energy_above_hull_meV_per_atom": 58, "band_gap_eV": 0.6, "band_gap_with_spin_orbit_eV": 0.07, "magnetic_order": "ferrimagnetic"}, "notes_on_the_results": {"notes": ["The valence top is in the majority spin, and the conduction bottom in the other.", "HSE06's state is the lower of two that were found with the d or f orbitals filled differently, by 4 meV per atom.", "The remaining notes are on the crystal's structure and ground state.", "In its magnetic order, a distortion shifts atoms by up to 0.10 Å, which is averaged out in the structure that is given."]}, "run_times": {"this_property": ["HSE06 single point with band energies (24 atoms, 36 k-points, bands at 5 k-points, spin-polarised): 9.1 min on 16 vCPUs (Intel Xeon).", "HSE06 single point with band energies (24 atoms, 36 k-points, bands at 5 k-points, spin-polarised): 6.7 min on 32 vCPUs (Intel Xeon).", "PBEsol+U single point, 2 runs (24 atoms, 15 k-points, spin-polarised): 41 to 73 s each on 4 vCPUs (Intel Xeon).", "PBEsol+U search for the lowest filling of the orbitals (24 atoms, 15 k-points, spin-polarised, light settings): 5.8 min on 4 vCPUs (Intel Xeon).", "Together these used 6.5 vCPU-hours."]}}